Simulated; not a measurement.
{"formula": "BaSnS3", "space_group": "Pnma", "property": "point defect", "of": {"defect": "Sb on Sn's site"}, "method": {"name": "HSE06 supercell at one k-point, with the atoms held where r²SCAN+rVV10 left them after a search in PBEsol, and corrected for its size", "program": "VASP 6.6.1, with our DFT code for the band gap and the permittivities, and pydefect 0.10.1 for the correction"}, "notes": ["Charges from +1 to −1 were calculated, in a supercell of 80 atoms whose images lie 11.6 Å apart. There, at one mean-value k-point, away from Γ, VASP relaxed eleven defect structures with PBEsol, and then, with r²SCAN+rVV10, the best at each charge that the defect held. A relaxation stops, often at its first step in the second functional, once it is predicted to gain under 4 meV more in the first or 8 meV in the second, and that gain is counted. One that runs out of steps may have up to 50 meV left. The size correction (after Kumagai and Oba) uses a static permittivity of 12 to 20 by axis.", "Only the nearest neighbours are listed, so longer bonds may be left out.", "The remaining notes are on the crystal's structure and ground state.", "The gap in r²SCAN+rVV10 is typically 20 to 30% too narrow, by our tests."], "caution": "Some of these results are doubtful; see the notes after them.", "structure": {"cell": {"a": 8.533, "b": 3.933, "c": 14.56}, "sites": [["Ba", "4c", 0.0775, 0.25, 0.174], ["Sn", "4c", 0.3322, 0.25, 0.9427], ["S", "4c", 0.21, 0.25, 0.7903], ["S", "4c", 0.3387, 0.25, 0.5025], ["S", "4c", 0.4719, 0.25, 0.1011]], "relaxed_in": "r²SCAN+rVV10", "starting_structure": "a calculated one from the Materials Project"}, "values": {"host_band_gap_eV": 1.69, "stable_charges": null, "transition_levels": [{"charges": "+1/-1", "above_valence_band_eV": null, "below_conduction_band_eV": null}]}, "ground_state": {"method": "r²SCAN+rVV10", "program": "our DFT code", "energy_above_hull_meV_per_atom": 0, "magnetic_order": "none"}, "notes_on_the_results": {"notes": ["VASP then ran HSE06 on two of the defect's structures and on the perfect cell, with the atoms held. Those are the states that were stable in r²SCAN or might become so, and the hybrid hasn't tested any other charge. The valence-band top is the perfect cell's highest level, moved by r²SCAN's step from its k-point to the true top, and the gap of 1.7 eV is HSE06's by our DFT code. These values leave out spin–orbit coupling, which hardly changes the ground state's gap.", "As the Fermi level rises through the gap, the defect's charge seems to go from +1 to −1. (+1/−1) isn't settled: at a charge of 0, the search for a trapped electron found only one that has at most a quarter of its orbital on any one atom, and whose depth this method can't give. Such a carrier can still be a small polaron that one atom shares with its neighbours. By r²SCAN or r²SCAN+rVV10, with the self-interaction taken out, most that we examined had over two thirds of their orbital on seven atoms. Whatever that state's energy, the charges +1 and −1 cross 1.09 eV above the valence-band top and 0.60 eV below the conduction-band bottom, so the donor level is at least that deep. The charge of −1 may not be stable at all, since the state at a charge of 0 may lie lower.", "Counting from the valence-band top, the study from r²SCAN+rVV10's energies, in the same gap, has (+1/−1) unsettled at 1.06 eV. Not all of that study's levels are settled.", "At a charge of +1, it has 6 S at 2.42 to 2.62 Å, where Sn had 6 S at 2.45 to 2.66 Å. At a charge of −1, it has 6 S at 2.52 to 2.84 Å, where Sn had 6 S at 2.45 to 2.66 Å."], "on_the_method": {"known_error": "Twenty donors' levels were 0.13 eV from measured ones on average, but the eight deeper than 0.1 eV were 0.3 off and the worst 1.2."}}, "run_times": {"this_property": ["Our DFT code, r²SCAN single point, 2 runs (20 atoms): 16 s (20 k-points) and 21 s (84 k-points) on 4 vCPUs (AMD EPYC).", "Our DFT code, r²SCAN single point with band energies, 2 runs (20 atoms, 20 k-points): 7 s (bands at 25 k-points) and 12 s (bands at 46 k-points) on 16 vCPUs (AMD EPYC).", "Our DFT code, r²SCAN single point with band energies (20 atoms, 20 k-points, bands at 7 k-points): 9 s on 4 vCPUs (AMD EPYC).", "Our DFT code, HSE06 single point with band energies (20 atoms, 32 k-points, bands at 4 k-points): 2.7 min on 32 vCPUs (AMD EPYC).", "Our DFT code, r²SCAN single point with band energies (20 atoms, 42 k-points, bands at 4 k-points): 19 s on 4 vCPUs (AMD EPYC).", "Our DFT code, r²SCAN DFPT Γ-point phonons, permittivity and Born charges with their ground state (20 atoms, 48 k-points, further k-points of its own for the field's response): 87 s on 16 vCPUs (AMD EPYC).", "pydefect, finite-size charge corrections, 18 runs: 2 to 4 s each on 4 vCPUs, summing to 44 s.", "Its runs, timed or not, include those on the perfect crystal, and the semilocal search for the defect's structures."]}}